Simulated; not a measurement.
{"formula": "V2CoGa", "space_group": "P4/mmm", "property": "electric field gradients and quadrupole couplings", "method": {"name": "r²SCAN", "program": "dft", "known_error": "In our tests on 74 crystals, none a known magnet or with a U, 83 quadrupole couplings lay typically 10% from the measured ones, but small ones can be far off, and in four salts with nearly degenerate d orbitals Fe's Mössbauer splittings were mostly 1.6 to 3 times too large."}, "notes": ["The gradients are for atoms at rest. Vzz is the tensor's principal value of largest size. A coupling is the size of eQVzz/h, for the isotope's tabulated quadrupole moment Q (Stone, IAEA, INDC(NDS)-0833, 2021).", "The gradients are those of the magnetic state, whose order, uneven filling of the orbitals or slight distortion can give a site a gradient or an asymmetry that the structure's symmetry forbids. Where it makes a site's atoms differ, the largest is given. An NQR line leaves out the hyperfine field of that order, which would split it.", "The remaining notes are on the crystal's structure and ground state.", "r²SCAN puts the magnetic metals Cr, Fe and Co too low in energy beside many of their compounds, so one that has been made can seem unstable, most of all where that element is among its competing phases.", "r²SCAN can give a metal moments that are too large, or that the real one lacks, and can choose the wrong order."], "caution": "Some of these results are doubtful; see the notes after them.", "values": {"sites": {"V": {"Vzz_1e21_V_per_m2": -2.72, "asymmetry": 0.45, "isotope": "51V", "quadrupole_coupling_size_MHz": 3.42, "highest_NQR_line_MHz": 0.718}, "Co": {"Vzz_1e21_V_per_m2": -4.33, "asymmetry": 0.0, "isotope": "59Co", "quadrupole_coupling_size_MHz": 44.0, "highest_NQR_line_MHz": 9.42}, "Ga": {"Vzz_1e21_V_per_m2": -4.23, "asymmetry": 0.0, "Vzz_axis": "along c", "isotope": "69Ga", "quadrupole_coupling_size_MHz": 17.5, "highest_NQR_line_MHz": 8.74}}}, "structure": {"cell": {"a": 3.62, "c": 3.885}, "sites": [["V", "2e", 0, 0.5, 0.5], ["Co", "1a", 0, 0, 0], ["Ga", "1c", 0.5, 0.5, 0]], "relaxed_in": "r²SCAN", "starting_structure": "a calculated one from the Alexandria database"}, "ground_state": {"method": "r²SCAN", "program": "dft", "energy_above_hull_meV_per_atom": 67, "magnetic_order": "antiferromagnetic"}, "notes_on_the_results": {"notes": ["By Löwdin's projections, Ga's p orbital along the axis of Vzz holds 1.01 electrons, and the two across it 0.94 each on average. These counts move charge from anions to cations, so they compare only between sites with like neighbours, and to about 0.03 electron. In our tests an imbalance of under 0.2 electron followed the gradient poorly.", "At V and Co, a coarser mesh of k-points may change the gradient by up to a quarter, or by 0.04 × 10²¹ V/m² where it is small."]}, "run_times": {"this_property": ["r²SCAN single point with electric field gradients, 2 runs (8 atoms, spin-polarised): 30 s (3,888 k-points) and 30 s (2,025 k-points) on 16 vCPUs (Intel Xeon).", "r²SCAN single point (8 atoms, 10×10×10 k-mesh, spin-polarised): 50 s on 4 vCPUs (Intel Xeon).", "Together these used 19 vCPU-minutes."]}}